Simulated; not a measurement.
{"molecule": "IrCl(NH2)", "what": "The cross section and rate for the ionisation of amidochloroiridium by electrons, with its polarisability, in the gas", "formula": "H2ClIrN", "ligands": {"NH2": "amido"}, "about": "Each species is calculated as one molecule in vacuum, in its lowest form found. Molecules are chosen to fill series, and some have never been made.", "series": ["The ions of MCl(NH2), in the gas", "The ions of Ir(NH2)X, in the gas", "The ions of IrClX, in the gas", "The ions of IrClₙ(NH2), in the gas", "The ions of IrCl₂₋ₙ(NH2)ₙ, in the gas"], "method": {"structure": "The lowest form found of the neutral, a doublet, from starts that the learned potential OrbMol-v2 proposed. It was relaxed in ωB97X-D3(BJ), in PySCF.", "cross_section": "The binary-encounter-Bethe (BEB) model of Kim and Rudd (Phys. Rev. A 50, 3954), a formula with no fitted constant, on the binding and kinetic energies of Hartree–Fock orbitals from PySCF 2.15.1. Those are in def2-TZVP. The level with the largest share (71%) of the orbital that ωB97X-D3(BJ)'s ion lacks is moved to ωB97M-V's vertical ionisation energy, as is any that lies above that, and the others keep Hartree–Fock's energies, which are often too deep. The rates depend strongly on those levels, so they're rougher than the peak. It's the total over all the ions that a collision gives, but leaves out excitation followed by autoionisation. Orbitals of like energies are listed together. Atoms beyond Ne have that basis uncontracted, and SBKJC core potentials, after Huo and Kim (Chem. Phys. Lett. 319, 576). Ionisation from those cores is left out.", "on_G₀W₀'s_levels": "The same sum, on ωB97X-D3(BJ)'s orbitals in that basis, with their binding energies from PySCF's G₀W₀ (density-fitted, by analytic continuation), and with no level moved. Each estimates a band of the photoelectron spectrum, without spin–orbit coupling, though beyond about 20 eV a real band often breaks up into satellites. Levels that DFT puts deeper than 40 eV only keep DFT's energies, and are marked so. A level's make-up is Löwdin's, in the free atoms' orbitals. Each spin has levels of its own, which only roughly stand for the ion's multiplets.", "dipole_and_polarisability": "ωB97M-V without its VV10 term, in PySCF, with all electrons in x2c-TZVPPall and diffuse functions. The polarisability is the electronic part alone, from the dipole in small static fields."}, "checks_against_measurements": ["On 1 measured peak cross section of a transition metal's compound, BEB on Hartree–Fock's levels is off by 0.30 Å² (2.0%), but that is too few to judge. BEB on G₀W₀'s levels is off by 9.7%.", "The rates, and the cross sections away from the peak, aren't checked.", "On 23 measured first photoelectron bands of transition metals' compounds (mostly closed shells), G₀W₀ is off by a mean of 0.25 eV (2.6%) and at most 0.7 eV, which passes the limit of 5% that was set beforehand. Their deeper levels aren't checked.", "On 16 measured polarisabilities (of hydrides, halides, three metallocenes and OsO4), ωB97M-V is off by a mean of 0.31 Å³ (3.6%), which passes the limit of 6% that was set beforehand, as do its trends. It had no case like this one, so this counts as unchecked."], "doubts": ["Some of these results are doubtful; see the notes after them."], "vertical_ionisation_energy_eV": {"ωB97M-V": 8.91, "PBE0-D3(BJ)": 8.8, "r²SCAN-D4": 8.81, "B2GP-PLYP-D3(BJ)": 9.15, "CCSD(T)": 8.95}, "Hartree–Fock_orbitals_[binding_eV,kinetic_eV,electrons]": [[10.2, 47.4, 2, "moved to the ionisation energy"], [10.3, 37.0, 1], [10.5, 42.1, 1], [11.1, 33.6, 1], [11.6, 59.3, 1], [11.9, 23.4, 1], [12.2, 40.3, 1], [12.3, 58.5, 1], [12.9, 36.9, 1], [13.1, 32.8, 1], [13.4, 37.5, 1], [13.8, 41.6, 1], [14.2, 42.5, 1], [14.5, 43.4, 1], [17.6, 44.0, 2], [18.9, 36.3, 2], [28.5, 16.1, 2], [30.8, 49.8, 1], [31.8, 52.3, 1], [66.2, 60.9, 2], [67.8, 60.1, 3], [68.7, 59.7, 1], [114.9, 45.8, 2], [424.3, 601.9, 2]], "BEB_cross_section_Å²": {"10 eV": 0.146, "12 eV": 0.655, "15 eV": 2.15, "20 eV": 4.74, "30 eV": 8.2, "50 eV": 11.0, "70 eV": 11.5, "100 eV": 11.2, "200 eV": 8.99, "500 eV": 5.33, "1000 eV": 3.24}, "its_peak": {"eV": 74, "Å²": 11.5}, "BEB_rate_coefficient_for_Maxwellian_electrons_m³_per_s": {"kT = 2 eV": {"value": 3.8e-16, "with_the_methods'_highest_and_lowest_ionisation_energies": [3.5e-16, 3.9e-16]}, "kT = 3 eV": {"value": 2.9e-15, "with_the_methods'_highest_and_lowest_ionisation_energies": [2.7e-15, 2.9e-15]}, "kT = 5 eV": {"value": 1.7e-14, "with_the_methods'_highest_and_lowest_ionisation_energies": [1.7e-14, 1.8e-14]}, "kT = 10 eV": {"value": 8.5e-14, "with_the_methods'_highest_and_lowest_ionisation_energies": [8.4e-14, 8.5e-14]}}, "on_G₀W₀'s_levels": {"G₀W₀_levels_[binding_eV,kinetic_eV,electrons,make-up]": [[8.9, 44.3, 1, "53% Ir 5d, 21% Cl 3p"], [8.9, 48.8, 1, "63% Ir 5d, 22% Cl 3p"], [9.2, 39.6, 1, "45% Ir 5d, 35% Ir 6s"], [9.3, 48.5, 1, "55% Ir 5d, 42% Cl 3p"], [9.4, 57.9, 1, "97% Ir 5d"], [10.0, 57.2, 1, "94% Ir 5d"], [10.5, 48.1, 1, "67% Ir 5d"], [11.4, 29.5, 1, "61% Cl 3p, 25% N 2p"], [11.4, 39.2, 1, "35% Ir 5d, 34% Cl 3p"], [12.0, 32.2, 3, "60% Cl 3p, 22% N 2p"], [12.3, 34.9, 1, "55% Cl 3p, 42% Ir 5d"], [13.0, 37.2, 2, "44% Cl 3p, 30% Ir 5d"], [16.2, 44.4, 2, "53% N 2p, 24% Ir 5d"], [17.7, 37.1, 2, "64% N 2p, 28% H 1s"], [24.3, 16.3, 2, "90% Cl 3s"], [27.5, 52.2, 2, "63% N 2s, 27% H 1s"], [59.8, 61.0, 3, "100% Ir 5p", "DFT's"], [60.7, 60.5, 3, "99% Ir 5p", "DFT's"], [103.5, 46.8, 2, "99% Ir 5s", "DFT's"], [393.6, 601.5, 2, "100% N 1s", "DFT's"]], "BEB_cross_section_Å²": {"10 eV": 0.279, "12 eV": 1.15, "15 eV": 3.2, "20 eV": 6.21, "30 eV": 10.1, "50 eV": 12.9, "70 eV": 13.4, "100 eV": 12.9, "200 eV": 10.2, "500 eV": 5.99, "1000 eV": 3.63}, "its_peak": {"eV": 70, "Å²": 13.4}, "BEB_rate_coefficient_for_Maxwellian_electrons_m³_per_s": {"kT = 2 eV": 6e-16, "kT = 3 eV": 4.2e-15, "kT = 5 eV": 2.4e-14, "kT = 10 eV": 1.1e-13}, "agreement": "Its first level, at 8.86 eV, is within 1% of ωB97M-V's vertical ionisation energy without its spin–orbit shift. Its peak is 16% above that on Hartree–Fock's levels, and its rate at kT = 3 eV is 47% above theirs."}, "in_ωB97M-V": {"dipole_moment_D": 3.76, "mean_polarisability_Å³": 9.97}, "atoms_in_ωB97X-D3(BJ)_Å": "Ir 0.000 0.000 0.000; Cl -1.931 1.058 0.180; N 1.221 -1.279 0.541; H 1.095 -2.274 0.390; H 1.871 -1.129 1.306", "notes_on_the_results": {"doubts": ["The quartet of IrCl(NH2) lies too close to its doublet to be sure of its spin.", "In the reference determinant of CCSD(T), IrCl(NH2) is a mixture of spins (⟨S²⟩ is 0.91, against 0.75 for a pure doublet), which makes CCSD(T) and B2GP-PLYP-D3(BJ) less sure.", "In the reference determinant of CCSD(T), IrCl(NH2)⁺ at the neutral's structure is a mixture of spins (⟨S²⟩ is 2.21, against 2.00 for a pure triplet), which makes CCSD(T) and B2GP-PLYP-D3(BJ) less sure."]}, "run_times": ["ωB97X-D3(BJ) relaxations of a neutral species, with its vibrations, and its single points in four functionals and with spin–orbit coupling, and its ions at that structure, its Hartree–Fock orbitals and its dipole in small fields, in PySCF (5 atoms): 1,453 s on 4 vCPUs (AMD EPYC).", "ωB97X-D3(BJ) single points of a neutral and its cation, with the neutral's Hartree–Fock orbitals and G0W0 levels, in PySCF (5 atoms): 84 s on 4 vCPUs (AMD EPYC)."]}